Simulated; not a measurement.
{"formula": "RbSnIO6", "space_group": "P6_322", "property": "phonon spectrum", "method": {"name": "harmonic phonons by finite displacements in r²SCAN", "program": "The DFT code for the forces and phonopy 4.13 for the dynamical matrices, with our own scripts for the force constants, their interpolation and the sums", "known_error": "In our tests of r²SCAN on insulators without moments, the highest optical frequency at Γ, without any longitudinal shift, was typically 1.3% from the measured one (91 crystals) and the entropy at 298 K 1.2% (62), with nine in ten within about 6 and 4%, but one soft polar mode was 30% too low. Those tests had phonopy's usual interpolation, and not this one, which hasn't been tested against measurement. It's least sure for the softest sound waves, which it can make too stiff or too soft, and so for the displacements, above all in layers, chains or molecules."}, "notes": ["The force constants are from frozen waves at 4 distinct wavevectors, on a superlattice that is at least 10 Å across.", "The LO–TO splitting is from Born charges and ε∞ found by perturbation theory with r²SCAN.", "The optical frequencies at Γ are without the shift of the longitudinal modes.", "The sums over the modes are given whether or not the crystal survives to each temperature, and leave out anharmonicity and thermal expansion.", "An instability between the calculated wavevectors could be missed, as could a weak one to a uniform strain.", "The Debye temperature is that of a Debye spectrum with the same mean frequency, and can lie far from the usual one, which rests on the sound waves.", "The values leave out spin–orbit coupling.", "The remaining notes are on the crystal's structure and ground state.", "The gap in r²SCAN is typically 20 to 30% too narrow, by our tests."], "structure": {"cell": {"a": 5.306, "c": 12.652}, "sites": [["Rb", "2a", 0, 0, 0], ["Sn", "2c", "1/3", "2/3", 0.25], ["I", "2d", "1/3", "2/3", 0.75], ["O", "12i", 0.0254, 0.3944, 0.8364]], "relaxed_in": "r²SCAN", "starting_structure": "a calculated one from the Materials Project"}, "values": {"has_imaginary_modes": false, "highest_frequency_cm-1": 709, "optical_frequencies_at_gamma_cm-1": [33, 33, 58, 66, 66, 74, 74, 105, 120, 135, 135, 195, 195, 196, 196, 248, 248, 278, 280, 281, 281, 281, 281, 344, 344, 344, 344, 461, 461, 462, 462, 539, 539, 540, 540, 573, 583, 595, 595, 596, 596, 627, 627, 657, 666, 666, 667, 667, 685, 685, 702], "highest_longitudinal_frequency_at_gamma_cm-1": 709, "frequencies_at_zone_boundary_cm-1": {"A": [22, 22, 22, 22, 39, 39, 70, 70, 70, 70, 125, 125, 136, 136, 195, 195, 196, 196, 248, 248, 279, 279, 281, 281, 281, 281, 344, 344, 344, 344, 461, 461, 462, 462, 539, 539, 540, 540, 583, 583, 595, 595, 596, 596, 627, 627, 667, 667, 667, 667, 685, 685, 702, 702], "M": [50, 53, 54, 61, 68, 74, 87, 89, 95, 101, 103, 107, 182, 183, 199, 201, 211, 214, 227, 227, 237, 238, 259, 259, 272, 272, 353, 355, 370, 371, 469, 471, 492, 492, 532, 532, 561, 561, 599, 608, 612, 617, 619, 621, 632, 632, 639, 642, 668, 672, 683, 684, 701, 706], "L": [53, 53, 60, 60, 65, 65, 92, 92, 96, 96, 105, 105, 183, 183, 200, 200, 212, 212, 227, 227, 238, 238, 259, 259, 272, 272, 354, 354, 370, 370, 470, 470, 492, 492, 532, 532, 561, 561, 603, 603, 615, 615, 620, 620, 632, 632, 640, 640, 670, 670, 684, 684, 703, 703]}, "dispersion_cm-1": {"(ζ, 0, 0)": {"ζ = 0": [0, 0, 0, 33, 33, 58, 66, 66, 74, 79, 105, 120, 135, 135, 195, 196, 196, 198, 248, 248, 278, 280, 281, 281, 281, 305, 344, 344, 344, 359, 461, 462, 462, 465, 539, 539, 540, 573, 583, 595, 595, 596, 596, 627, 627, 635, 657, 666, 667, 667, 685, 685, 702, 709], "ζ = 1/4*": [35, 43, 44, 55, 66, 69, 73, 80, 94, 103, 114, 122, 126, 126, 196, 198, 203, 204, 240, 242, 257, 263, 279, 280, 283, 284, 348, 349, 361, 365, 466, 468, 477, 478, 535, 536, 567, 574, 589, 599, 602, 602, 604, 625, 630, 634, 648, 663, 667, 676, 680, 686, 688, 709], "ζ = 1/2": [50, 53, 54, 61, 68, 74, 87, 89, 95, 101, 103, 107, 182, 183, 199, 201, 211, 214, 227, 227, 237, 238, 259, 259, 272, 272, 353, 355, 370, 371, 469, 471, 492, 492, 532, 532, 561, 561, 599, 608, 612, 617, 619, 621, 632, 632, 639, 642, 668, 672, 683, 684, 701, 706]}, "(ζ, ζ, 0)": {"ζ = 0": [0, 0, 0, 33, 33, 58, 66, 66, 74, 79, 105, 120, 135, 135, 195, 196, 196, 198, 248, 248, 278, 280, 281, 281, 281, 305, 344, 344, 344, 359, 461, 462, 462, 465, 539, 539, 540, 573, 583, 595, 595, 596, 596, 627, 627, 635, 657, 666, 667, 667, 685, 685, 702, 709], "ζ = 1/3*": [57, 57, 70, 70, 88, 88, 95, 97, 97, 98, 112, 113, 180, 180, 188, 188, 192, 195, 230, 230, 238, 238, 272, 273, 273, 273, 339, 339, 376, 377, 474, 477, 494, 494, 536, 539, 554, 554, 609, 612, 612, 621, 622, 622, 631, 631, 635, 635, 671, 677, 683, 683, 697, 697], "ζ = 1/2": [50, 53, 54, 61, 68, 74, 87, 89, 95, 101, 103, 107, 182, 183, 199, 201, 211, 214, 227, 227, 237, 238, 259, 259, 272, 272, 353, 355, 370, 371, 469, 471, 492, 492, 532, 532, 561, 561, 599, 608, 612, 617, 619, 621, 632, 632, 639, 642, 668, 672, 683, 684, 701, 706]}, "(0, 0, ζ)": {"ζ = 0": [0, 0, 0, 33, 33, 58, 66, 66, 74, 74, 120, 130, 135, 136, 195, 195, 196, 196, 248, 248, 278, 280, 281, 281, 281, 281, 344, 344, 344, 344, 461, 461, 462, 462, 539, 539, 540, 540, 583, 583, 595, 595, 596, 596, 627, 627, 666, 666, 667, 667, 685, 685, 702, 703], "ζ = 1/4*": [11, 11, 20, 29, 29, 52, 67, 67, 73, 73, 122, 129, 135, 136, 195, 196, 196, 196, 248, 248, 279, 280, 281, 281, 281, 281, 344, 344, 344, 344, 461, 462, 462, 462, 539, 540, 540, 540, 583, 583, 595, 595, 595, 596, 627, 627, 666, 667, 667, 667, 685, 685, 702, 703], "ζ = 1/2": [22, 22, 22, 22, 39, 39, 70, 70, 70, 70, 125, 125, 136, 136, 195, 195, 196, 196, 248, 248, 279, 279, 281, 281, 281, 281, 344, 344, 344, 344, 461, 461, 462, 462, 539, 539, 540, 540, 583, 583, 595, 595, 596, 596, 627, 627, 667, 667, 667, 667, 685, 685, 702, 702]}}, "density_of_states": {"bin_width_cm-1": 40, "percent_of_modes": [1, 11, 9, 3, 6, 7, 8, 2, 4, 3, 0, 5, 3, 5, 5, 13, 7, 7]}, "mean_frequency_cm-1": 370, "mean_frequency_by_element_cm-1": {"Rb": 80, "Sn": 205, "I": 270, "O": 462}, "debye_temperature_of_the_mean_frequency_K": 709, "widest_gap_cm-1": 84, "branch_groups": [{"branches": 18, "range_cm-1": [0, 214], "kinetic_energy_percent": {"Rb": 33, "O": 31, "Sn": 20, "I": 16}}, {"branches": 8, "range_cm-1": [226, 305], "kinetic_energy_percent": {"O": 64, "Sn": 22, "I": 13}}, {"branches": 4, "range_cm-1": [339, 377], "kinetic_energy_percent": {"O": 78, "I": 17}}, {"branches": 4, "range_cm-1": [461, 494], "kinetic_energy_percent": {"O": 91}}, {"branches": 20, "range_cm-1": [532, 709], "kinetic_energy_percent": {"O": 93}}], "zero_point_energy_meV_per_atom": 68.8, "vibrational_free_energy_meV_per_atom": {"50 K": 68, "100 K": 66, "200 K": 55, "298 K": 36, "600 K": -55, "1000 K": -232}, "vibrational_entropy_J_per_K_mol_atoms": {"50 K": 2.6, "100 K": 6.9, "200 K": 14.7, "298 K": 21.3, "600 K": 36.0, "1000 K": 48.1}, "isochoric_heat_capacity_J_per_K_mol_atoms": {"50 K": 4.3, "100 K": 8.3, "200 K": 14.6, "298 K": 18.5, "600 K": 22.9, "1000 K": 24.2}, "isochoric_specific_heat_at_298_K_J_per_g_K": 0.39, "mean_on_site_force_constant_N_per_m": {"Rb": 36, "Sn": 432, "I": 863, "O": 236}, "rms_displacement_along_one_axis_at_298_K_Å": {"Rb": 0.133, "Sn": 0.087, "I": 0.081, "O": 0.104}, "rms_displacement_along_one_axis_at_0_K_Å": {"Rb": 0.052, "Sn": 0.034, "I": 0.032, "O": 0.058}, "rms_displacement_by_axis_at_298_K_Å": {"Rb": {"c": 0.111, "perpendicular to c": 0.143}, "Sn": {"c": 0.112, "perpendicular to c": 0.072}, "I": {"c": 0.1, "perpendicular to c": 0.07}, "O": {"c": 0.116, "perpendicular to c": 0.097}}}, "ground_state": {"method": "r²SCAN", "program": "dft", "energy_above_hull_meV_per_atom": 38, "magnetic_order": "none"}, "notes_on_the_results": {"notes": ["For the interpolation, each force constant, apart from the dipoles' part, which is summed by Ewald's method, is shared among its pair's periodic images, with weights that fall as the seventh power of their distance, and the shares are then adjusted to meet Born and Huang's conditions of rotational invariance and zero stress. That leaves the modes at the superlattice's own wavevectors as they were calculated.", "The zone's boundary is listed only where a wave doubles the cell. The softest mode there has 32% of its kinetic energy on I, 30% on Sn, 24% on O and 14% on Rb, and moves the atoms mostly perpendicular to c.", "The dispersion's lines are in the reciprocal axes of the conventional cell, and run from Γ up to the wave that doubles the primitive cell. A point with * is interpolated, which is least sure for the lowest branches, and can make a real mode imaginary, or an imaginary one real. At ζ = 0 the longitudinal modes have their shift for that direction."]}, "run_times": {"this_property": ["r²SCAN single point (18 atoms, 144 k-points): 26 s on 4 vCPUs (AMD EPYC).", "r²SCAN single point, 46 runs: from 12 s (18 atoms, 144 k-points) to 55 s (36 atoms, 72 k-points) on 16 vCPUs (AMD EPYC), summing to 27 min.", "r²SCAN DFPT permittivity and Born charges with their ground state (18 atoms, 50 k-points, further k-points of its own for the field's response): 33 s on 4 vCPUs (Intel Xeon 6975P-C).", "phonopy, phonon spectrum and thermal properties from given force constants (18 atoms): 4 s on 4 vCPUs (AMD EPYC).", "phonopy, phonon spectrum and thermal properties from given force constants (18 atoms): 18 s on 1 vCPU (Intel Xeon).", "phonopy, phonon density of states from given force constants (18 atoms): 4 s on 1 vCPU (Intel Xeon).", "phonopy, phonon dispersion from given force constants (18 atoms): 1 s on 1 vCPU (Intel Xeon).", "Together these used 7.3 vCPU-hours."]}}